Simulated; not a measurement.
{"material": "amorphous SiO₂/largely crystalline HfO₂ with an oxide layer of 50% Mo and 50% Pr", "family": "dipole layers between amorphous silica and largely crystalline hafnia", "design": {"dopant": "Pr", "codopant": "Mo", "share": 50}, "added_cations_1e14_per_cm2": {"Mo": 3.63, "Pr": 3.63}, "method": "Learned potentials made this structure. NEP89 quenched the two films, and PET-MAD relaxed them, and then, with every mass set to 25 u, melted the middle of the stack at 5000 K, held it at 3200 K for 4.5 ps, cooled it to 1400 K in 9 ps and then to 100 K, and relaxed it. r²SCAN in our DFT code at 500 eV (PAW, Γ point, dipole correction) then relaxed it for up to 12 steps, towards 0.12 eV/Å. Atoms tagged 0 stayed where the potentials put them, and those tagged 2 moved as one body. The undoped stacks' and crystalline oxides' values were calculated beforehand in our DFT code, with the same PAW files. A threshold shift is the vacuum step of a blank, which is the same stack with a layer of HfO₂, less this stack's. The learned potential is poor for open 4f shells, so it melted La in place of Pr, and only the DFT relaxation tells the two apart. There Pr is trivalent, with its 4f electrons held in the core, so their levels are left out of the gap.", "check_against_measurements": "This method missed its check: for six elements, differences between mean shifts were 0.32 V off, where 0.25 was allowed and predicting no change gives 0.44. That supports a large change's direction, and not its size. The other quantities are unchecked. No measured shift was compared for Mo. No measured shift was compared for Pr.", "limits": "There is no silicon channel, gate metal or fixed charge, and the layer was put at the interface by hand. The potentials have no explicit long-range electrostatics. PET-MAD's energies favour large dipoles more than r²SCAN's do, so it probably exaggerates differences between layers. The slab's free faces can set its gap. The melt's height is fixed by an assumed volume for each oxide, which the added thickness mostly repeats.", "note": "This is one small glass. Its step scatters from glass to glass by 0.6 to 1.2 V, depending on the layer, so only the mean of many is a prediction. A state's shares are as our DFT code divides it among the atoms, and another division would give other shares.", "caution": "Some of these results are doubtful; see the notes after them.", "zero_of_the_shifts": "The blank only adds HfO₂ to HfO₂, which should shift nothing, yet its vacuum step lies 0.26 ± 0.05 V from that of the stack with no layer, for an unknown cause. So the zero of these shifts is unsure by about that much, and those from the blank were mostly more negative than the measured ones.", "threshold_shift_of_all_cells_V": {"mean": -0.447, "standard_error": 0.077, "cells": 127, "mean_from_the_stack_with_no_layer": -0.185}, "r2SCAN": {"vacuum_step_hafnia_less_silica_eV": -0.384, "slab_gap_eV": 2.386, "highest_filled_state_shares": {"O": 0.94, "Si": 0.0, "Hf": 0.05, "Mo": 0.0, "Pr": 0.01}, "lowest_empty_state_shares": {"O": 0.41, "Si": 0.01, "Hf": 0.0, "Mo": 0.57, "Pr": 0.01}, "threshold_shift_V": -0.07, "largest_force_left_eV_per_angstrom": 0.449, "dopants": {"Mo": {"effective_coordination_number": 4.09, "oxygen_bond_angstrom": 1.798, "share_of_its_oxygens_on_Si": 0.32, "share_of_its_oxygens_on_Hf": 0.21}, "Pr": {"effective_coordination_number": 5.58, "oxygen_bond_angstrom": 2.396, "share_of_its_oxygens_on_Si": 0.1, "share_of_its_oxygens_on_Hf": 0.57}}, "Si_O_Si_bridges": 44, "oxygens_on_one_Si": 8, "O_O_bonds": 0}, "structure_from_the_learned_potentials": {"cell_angstrom": [10.5, 10.5, 30.0], "elements": "O O Si Si Si O O O Si O O Si O O Si O Si O Si Si O O O O O Si O Si O O O O Si O Si Si O O Si O O O O Si O O O O O O Si O O Si O O O O O O Si O Si O Si Si O O O Si Si O O O O O O O Hf O O Hf O Hf O Hf Hf O Hf O Hf Hf O O Hf O O O Hf O O O O O O Hf O O Hf O O Hf O O Hf O Hf O Hf O Hf Hf Hf O Hf O Hf O O O Hf O O O O O O O O O Hf O O Hf O O O O O O O Mo Pr Pr Mo O Mo O O Pr O O O Mo O O O O O Pr", "tags": "11100011100110011011101000011110000000100010011110101111001111101011100022111121112122111221121122212221122111211111211112212211121212112211111211111111111111111111111111", "positions_angstrom": [[4.969, 8.893, 10.653], [9.695, 0.556, 10.532], [0.587, 6.126, 10.83], [5.177, 0.056, 6.759], [10.236, 8.836, 7.145], [8.065, 0.122, 8.458], [2.137, 3.514, 12.671], [3.17, 1.0, 16.153], [6.497, 1.268, 12.297], [1.141, 4.42, 7.538], [4.697, 5.555, 5.578], [1.191, 3.205, 11.371], [7.945, 1.953, 11.983], [2.021, 5.082, 5.174], [1.091, 3.98, 5.972], [2.104, 6.894, 14.715], [6.397, 9.274, 14.248], [6.965, 6.523, 6.722], [9.032, 9.955, 9.562], [4.652, 4.143, 9.175], [1.176, 6.434, 9.342], [5.476, 10.496, 8.322], [7.999, 6.809, 9.064], [4.266, 1.364, 6.36], [8.49, 2.088, 6.729], [3.159, 6.142, 5.704], [2.283, 10.496, 5.388], [5.04, 10.35, 9.912], [0.475, 4.518, 10.813], [1.83, 2.364, 10.185], [3.199, 4.85, 9.323], [9.384, 10.019, 6.349], [2.674, 8.983, 5.902], [4.204, 9.258, 6.48], [2.622, 1.268, 6.372], [8.585, 3.684, 6.386], [8.774, 4.814, 7.566], [2.877, 6.382, 7.291], [2.911, 1.609, 9.266], [6.706, 0.15, 6.153], [2.934, 7.616, 5.02], [1.292, 8.655, 6.734], [6.806, 0.026, 13.311], [8.154, 0.487, 6.88], [1.854, 2.555, 5.794], [8.217, 8.926, 10.532], [4.196, 2.59, 8.982], [5.248, 1.054, 18.03], [5.542, 4.476, 10.484], [9.471, 7.399, 6.952], [5.792, 5.615, 11.617], [7.084, 4.106, 5.795], [7.048, 6.64, 11.406], [9.38, 1.28, 11.934], [6.01, 0.748, 10.834], [5.461, 8.359, 13.295], [10.009, 3.853, 5.539], [5.543, 4.683, 7.942], [3.023, 8.514, 12.601], [9.651, 6.804, 11.104], [8.22, 7.301, 10.554], [4.474, 6.56, 11.654], [1.873, 7.609, 13.291], [2.164, 1.002, 7.932], [4.496, 8.137, 12.02], [2.068, 5.464, 8.355], [9.56, 0.263, 13.196], [3.501, 0.35, 10.059], [5.556, 2.367, 12.955], [8.352, 6.4, 7.584], [6.032, 5.204, 6.468], [10.206, 9.215, 8.726], [9.389, 3.306, 23.335], [1.883, 10.166, 22.716], [8.095, 4.074, 18.598], [8.203, 9.149, 18.204], [2.515, 3.022, 19.018], [9.967, 1.818, 21.343], [3.326, 8.566, 23.165], [0.116, 8.719, 20.699], [6.951, 6.476, 19.231], [0.588, 0.114, 21.086], [9.967, 8.65, 24.98], [5.979, 3.558, 22.28], [1.914, 1.571, 24.641], [3.094, 1.53, 22.978], [6.847, 10.27, 19.085], [5.168, 5.602, 22.108], [9.741, 5.242, 18.285], [4.143, 3.348, 23.131], [8.7, 1.387, 23.13], [3.979, 1.656, 19.66], [2.784, 8.282, 21.219], [6.824, 4.722, 23.876], [5.945, 0.016, 22.093], [3.541, 5.815, 17.381], [9.78, 7.0, 23.094], [7.226, 7.713, 24.906], [5.951, 6.586, 23.955], [4.911, 1.854, 21.457], [9.894, 10.141, 22.84], [1.518, 3.522, 22.842], [1.994, 8.618, 24.795], [1.796, 7.825, 18.788], [8.508, 6.165, 16.918], [0.64, 6.892, 24.555], [1.737, 6.782, 22.856], [4.395, 6.857, 19.705], [6.154, 7.082, 20.835], [9.8, 6.886, 19.384], [1.906, 4.997, 24.864], [1.922, 6.855, 16.763], [0.229, 0.179, 19.056], [4.718, 3.023, 15.433], [8.512, 2.602, 19.951], [4.635, 10.207, 20.406], [8.733, 5.21, 23.096], [0.163, 8.015, 16.748], [1.1, 3.635, 20.721], [2.688, 4.989, 21.137], [0.962, 6.826, 20.744], [3.037, 5.142, 23.156], [0.526, 3.354, 24.536], [6.241, 5.062, 15.671], [8.396, 8.509, 23.501], [9.909, 1.389, 24.823], [3.548, 8.716, 19.402], [10.338, 5.104, 21.406], [3.235, 8.753, 16.652], [7.393, 10.303, 23.499], [3.498, 4.998, 19.172], [9.93, 5.18, 24.876], [6.874, 9.018, 20.756], [5.41, 8.358, 22.718], [7.495, 6.849, 22.441], [2.934, 0.116, 18.53], [3.955, 6.733, 24.216], [4.321, 10.49, 23.403], [1.313, 5.306, 19.281], [2.211, 1.573, 21.067], [10.118, 8.735, 18.542], [6.811, 2.074, 23.257], [4.956, 3.572, 19.318], [0.701, 10.239, 24.429], [1.438, 6.571, 12.126], [7.815, 1.471, 18.422], [7.731, 3.948, 21.332], [10.348, 3.165, 19.11], [0.598, 8.619, 13.689], [2.024, 0.513, 13.692], [10.395, 4.755, 14.087], [5.975, 3.661, 14.422], [6.387, 7.026, 17.16], [1.136, 1.74, 17.484], [1.056, 3.463, 14.245], [0.026, 2.391, 12.154], [0.552, 10.438, 14.263], [5.31, 9.046, 18.162], [0.192, 2.032, 14.915], [9.444, 6.842, 15.085], [5.45, 9.942, 15.477], [0.508, 10.342, 16.004], [6.102, 4.958, 13.025], [4.178, 10.258, 16.795], [0.512, 5.428, 16.736], [7.372, 2.795, 15.02], [7.488, 8.346, 14.978], [7.43, 0.976, 20.861], [2.11, 3.75, 15.545], [6.428, 3.126, 17.381]]}, "structure_after_r2SCAN": {"cell_angstrom": [10.5, 10.5, 30.0], "elements": "O O Si Si Si O O O Si O O Si O O Si O Si O Si Si O O O O O Si O Si O O O O Si O Si Si O O Si O O O O Si O O O O O O Si O O Si O O O O O O Si O Si O Si Si O O O Si Si O O O O O O O Hf O O Hf O Hf O Hf Hf O Hf O Hf Hf O O Hf O O O Hf O O O O O O Hf O O Hf O O Hf O O Hf O Hf O Hf O Hf Hf Hf O Hf O Hf O O O Hf O O O O O O O O O Hf O O Hf O O O O O O O Mo Pr Pr Mo O Mo O O Pr O O O Mo O O O O O Pr", "tags": "11100011100110011011101000011110000000100010011110101111001111101011100022111121112122111221121122212221122111211111211112212211121212112211111211111111111111111111111111", "positions_angstrom": [[5.111, 8.873, 10.546], [9.632, 0.466, 10.621], [0.653, 6.208, 10.753], [5.177, 0.056, 6.759], [10.236, 8.836, 7.145], [8.065, 0.122, 8.458], [2.272, 3.486, 12.528], [3.501, 0.682, 15.946], [6.535, 1.245, 12.252], [1.141, 4.42, 7.538], [4.697, 5.555, 5.578], [1.222, 3.243, 11.31], [7.918, 2.048, 11.916], [2.021, 5.082, 5.174], [1.091, 3.98, 5.972], [2.202, 7.07, 14.513], [6.722, 9.148, 14.045], [6.965, 6.523, 6.722], [9.003, 9.911, 9.578], [4.651, 4.122, 9.168], [1.169, 6.507, 9.242], [5.476, 10.496, 8.322], [7.995, 6.745, 9.074], [4.266, 1.364, 6.36], [8.49, 2.088, 6.729], [3.159, 6.142, 5.704], [2.283, 10.496, 5.388], [5.062, 10.358, 9.895], [0.616, 4.605, 10.746], [1.82, 2.353, 10.134], [3.202, 4.847, 9.315], [9.384, 10.019, 6.349], [2.674, 8.983, 5.902], [4.204, 9.258, 6.48], [2.622, 1.268, 6.372], [8.585, 3.684, 6.386], [8.774, 4.814, 7.566], [2.877, 6.382, 7.291], [2.92, 1.589, 9.266], [6.706, 0.15, 6.153], [2.934, 7.616, 5.02], [1.292, 8.655, 6.734], [7.024, -0.057, 13.117], [8.154, 0.487, 6.88], [1.854, 2.555, 5.794], [8.173, 8.843, 10.499], [4.192, 2.574, 8.95], [5.658, 0.755, 17.824], [5.547, 4.392, 10.482], [9.471, 7.399, 6.952], [5.79, 5.517, 11.632], [7.084, 4.106, 5.795], [7.144, 6.43, 11.45], [9.366, 1.399, 11.916], [6.014, 0.787, 10.788], [5.717, 8.251, 13.145], [10.009, 3.853, 5.539], [5.543, 4.683, 7.942], [3.259, 8.641, 12.506], [9.701, 6.817, 11.095], [8.227, 7.217, 10.57], [4.55, 6.558, 11.538], [2.039, 7.773, 13.094], [2.164, 1.002, 7.932], [4.681, 8.122, 11.918], [2.068, 5.464, 8.355], [9.653, 0.576, 13.31], [3.513, 0.324, 10.054], [5.528, 2.216, 13.003], [8.352, 6.4, 7.584], [6.032, 5.204, 6.468], [10.206, 9.215, 8.726], [9.853, 2.972, 23.144], [2.347, 9.833, 22.526], [8.578, 3.711, 18.36], [8.578, 8.756, 18.001], [2.983, 2.728, 18.849], [10.422, 1.473, 21.148], [3.79, 8.233, 22.974], [0.545, 8.362, 20.547], [7.396, 6.078, 19.073], [1.047, -0.24, 20.917], [10.432, 8.317, 24.789], [6.45, 3.216, 22.113], [2.378, 1.238, 24.45], [3.559, 1.197, 22.788], [7.253, 9.923, 18.904], [5.63, 5.263, 21.927], [10.154, 4.936, 18.027], [4.607, 3.015, 22.94], [9.164, 1.054, 22.94], [4.444, 1.354, 19.48], [3.227, 8.014, 21.023], [7.288, 4.389, 23.685], [6.409, -0.323, 21.905], [3.976, 5.642, 17.256], [10.244, 6.667, 22.903], [7.69, 7.38, 24.716], [6.415, 6.253, 23.764], [5.364, 1.522, 21.272], [10.358, 9.808, 22.649], [1.982, 3.189, 22.651], [2.459, 8.285, 24.604], [2.221, 7.514, 18.591], [8.954, 5.902, 16.682], [1.104, 6.559, 24.364], [2.201, 6.448, 22.666], [4.844, 6.56, 19.563], [6.619, 6.737, 20.66], [10.231, 6.531, 19.191], [2.37, 4.664, 24.674], [2.359, 6.61, 16.543], [0.615, -0.17, 18.9], [4.908, 2.82, 15.585], [8.967, 2.245, 19.737], [5.142, 9.888, 20.169], [9.198, 4.876, 22.905], [0.619, 7.835, 16.612], [1.557, 3.299, 20.53], [3.133, 4.685, 20.934], [1.392, 6.471, 20.56], [3.501, 4.809, 22.965], [0.99, 3.021, 24.345], [6.427, 4.882, 15.651], [8.86, 8.176, 23.31], [10.374, 1.056, 24.632], [3.981, 8.379, 19.202], [10.789, 4.763, 21.229], [3.654, 8.478, 16.476], [7.857, 9.97, 23.308], [3.949, 4.705, 18.983], [10.394, 4.847, 24.685], [7.356, 8.665, 20.565], [5.874, 8.024, 22.527], [7.959, 6.515, 22.256], [3.359, -0.174, 18.37], [4.42, 6.4, 24.026], [4.786, 10.157, 23.212], [1.744, 4.975, 19.078], [2.668, 1.234, 20.866], [10.501, 8.401, 18.42], [7.268, 1.727, 23.076], [5.419, 3.269, 19.091], [1.166, 9.906, 24.238], [1.601, 6.754, 11.926], [8.235, 1.107, 18.217], [8.177, 3.568, 21.111], [10.811, 2.821, 18.918], [0.74, 8.788, 13.385], [2.183, 0.624, 13.407], [10.75, 4.945, 13.835], [6.01, 3.523, 14.44], [6.84, 6.763, 17.032], [1.588, 1.394, 17.424], [1.596, 3.873, 14.24], [-0.017, 2.52, 11.999], [0.749, 10.547, 14.053], [5.725, 8.732, 17.954], [1.056, 2.391, 15.117], [9.881, 6.885, 14.912], [5.857, 9.752, 15.333], [0.736, 10.334, 15.775], [5.855, 4.854, 13.067], [4.556, 10.007, 16.627], [0.978, 5.134, 16.485], [7.499, 2.664, 14.813], [7.89, 8.23, 14.652], [7.877, 0.634, 20.66], [2.964, 4.622, 14.93], [6.878, 2.764, 17.209]]}, "notes_on_the_results": {"known_limit": "Where our DFT code holds a lanthanide's 4f shell in the core, it uses pslibrary's PAW files with an added f projector. That projector was set by agreement with VASP, so a repeat in VASP isn't wholly independent. "}, "run_times": ["melt and quench of 2 cells with the learned potential PET-MAD, 64 runs (170 atoms): 4,188 to 8,327 s each on 4 vCPUs (AMD EPYC).", "r²SCAN relaxation in our DFT code, 128 runs (170 atoms): 178 to 1,289 s each on 16 vCPUs (AMD EPYC, Intel Xeon).", "HSE06 single point in our DFT code, 4 runs (170 atoms): 519 to 1,327 s each on 16 vCPUs (AMD EPYC, Intel Xeon)."]}